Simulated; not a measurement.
{"material": "amorphous Hf₀.₇Ca₀.₃O₁.₇ on 4H-SiC", "family": "amorphous insulators on GaN and silicon carbide", "design": {"channel": "4H-SiC", "host": "Hf", "guest": "Ca", "share": 0.3, "nitrogen": 0}, "what": "one periodic stack of amorphous Hf₀.₇Ca₀.₃O₁.₇ and 4H-SiC(0001), with two interfaces", "formula": "Ca11Hf25C120H24O73Si120", "method": "Quenched from the melt with the learned potential PET-MAD, and partly relaxed in r²SCAN with the channel's inner planes held. The barriers use this stack's line-up, HSE06 edges for the channel, and dielectric-dependent PBE0 edges for the vibrating glass. The channel is two mirrored halves, whose backs are capped with hydrogen and face each other across a gap.", "check_against_measurements": {"summary": "Barriers for holes were compared with 18 photoemission values from three groups, mostly of simple oxides on GaN. A change of insulator within one group's values was 0.63 eV off, against 1.03 eV for predicting no change, but among the metal oxides alone it was hardly better than predicting no change. Barriers for electrons failed the same check (1.6 eV off, no better than no change), and oxynitrides, the interface's own dipole and the other properties are unchecked.", "properties": {"barrier for holes": {"bar": "missed, with an error in a change of 0.63 eV, where 0.5 was allowed and predicting no change gives 1.03", "least_change_taken_as_resolved": "0.65 eV"}}, "failed": {"barrier for electrons": "an error in a change of 1.63 eV, against a bar of 0.50 and 1.60 for predicting no change"}}, "known_limit": "Against 12 measured cases on GaN and SiC, ten of this method's conduction edges were within about 0.8 eV, as often high as low. MgO's was about 3 eV too low, and that of an oxide of Al and Ti 1.5 eV too high. So a change in the barrier for electrons between insulators was no better than predicting none.", "caveats": ["By our own rule, a cell is partly crystallised if its cations' strongest Bragg peak is over half a perfect crystal's. Glassy ones have 0.15 to 0.4 of it, and some lie between.", "The hybrid's gaps of these glasses can miss those of real films by about 2 eV either way. Silica's is 9.9 eV against a measured 8.9 (Afanas'ev and Stesmans, 2000), and MgO's barriers on GaN are 2.3 eV for holes and 0.1 for electrons, against a measured 1.2 and 2.8 (Supardan and colleagues, 2019)."], "against_photoemission": "This very pair wasn't compared. In the check's HfO₂ on 4H-SiC, the insulator's conduction edge over the channel's valence edge is 0.23 eV above one group's measured value, and the barrier for holes is 0.57 eV above one group's measured value. This design may miss by another amount.", "quench_ps": 13.8, "partly_crystallised": false, "strongest_bragg_peak_of_the_cations": 0.473, "barriers_ev": {"electrons": 0.581, "holes": 2.597}, "r2scan_gap_at_one_k_point_ev": 2.614, "largest_force_left_ev_angstrom": 0.036, "structure_from_learned_potential": {"lattice_angstrom": [[9.228, 5.328, 0.0], [-9.228, 5.328, 0.0], [0.0, 0.0, 44.469]], "sites_fractional": [["Si", 0.9963, 0.5054, 0.6176], ["Si", 0.1653, 0.8356, 0.6171], ["Si", 0.9947, 0.0024, 0.615], ["Si", 0.1663, 0.3335, 0.6186], ["Si", 0.3332, 0.669, 0.6175], ["Si", 0.3253, 0.1632, 0.616], ["Si", 0.4992, 0.5087, 0.6153], ["Si", 0.6654, 0.8381, 0.6149], ["Si", 0.4976, 0.0025, 0.6183], ["Si", 0.663, 0.3354, 0.6164], ["Si", 0.8309, 0.6692, 0.6168], ["Si", 0.8299, 0.1707, 0.6168], ["C", 0.166, 0.6692, 0.6031], ["C", 0.332, 0.0005, 0.6026], ["C", 0.1628, 0.1675, 0.6018], ["C", 0.3298, 0.502, 0.6025], ["C", 0.4974, 0.8363, 0.6026], ["C", 0.495, 0.3351, 0.6033], ["C", 0.6674, 0.6719, 0.6015], ["C", 0.8306, 0.0048, 0.6016], ["C", 0.663, 0.1682, 0.6028], ["C", 0.8295, 0.5017, 0.6023], ["C", 0.9988, 0.8358, 0.6026], ["C", 0.9989, 0.3369, 0.604], ["Si", 0.1667, 0.667, 0.5602], ["Si", 0.3332, 0.9997, 0.56], ["Si", 0.1661, 0.1671, 0.5596], ["Si", 0.3321, 0.5003, 0.56], ["Si", 0.4991, 0.8338, 0.5599], ["Si", 0.499, 0.3335, 0.5601], ["Si", 0.667, 0.6675, 0.5594], ["Si", 0.8329, 0.0011, 0.5593], ["Si", 0.6659, 0.1666, 0.56], ["Si", 0.8327, 0.5001, 0.5599], ["Si", 0.0001, 0.8336, 0.5599], ["Si", 0.0, 0.3341, 0.5606], ["C", 0.1667, 0.5, 0.5456], ["C", 0.3333, 0.8333, 0.5456], ["C", 0.1667, 1.0, 0.5456], ["C", 0.3333, 0.3333, 0.5456], ["C", 0.5, 0.6667, 0.5456], ["C", 0.5, 0.1667, 0.5456], ["C", 0.6667, 0.5, 0.5456], ["C", 0.8333, 0.8333, 0.5456], ["C", 0.6667, 1.0, 0.5456], ["C", 0.8333, 0.3333, 0.5456], ["C", 0.0, 0.6667, 0.5456], ["C", 0.0, 0.1667, 0.5456], ["Si", 0.1667, 0.5, 0.503], ["Si", 0.3333, 0.8333, 0.503], ["Si", 0.1667, 1.0, 0.503], ["Si", 0.3333, 0.3333, 0.503], ["Si", 0.5, 0.6667, 0.503], ["Si", 0.5, 0.1667, 0.503], ["Si", 0.6667, 0.5, 0.503], ["Si", 0.8333, 0.8333, 0.503], ["Si", 0.6667, 1.0, 0.503], ["Si", 0.8333, 0.3333, 0.503], ["Si", 0.0, 0.6667, 0.503], ["Si", 0.0, 0.1667, 0.503], ["C", 0.1667, 0.6667, 0.4888], ["C", 0.3333, 0.0, 0.4888], ["C", 0.1667, 0.1667, 0.4888], ["C", 0.3333, 0.5, 0.4888], ["C", 0.5, 0.8333, 0.4888], ["C", 0.5, 0.3333, 0.4888], ["C", 0.6667, 0.6667, 0.4888], ["C", 0.8333, 0.0, 0.4888], ["C", 0.6667, 0.1667, 0.4888], ["C", 0.8333, 0.5, 0.4888], ["C", 0.0, 0.8333, 0.4888], ["C", 0.0, 0.3333, 0.4888], ["Si", 0.1667, 0.6667, 0.4464], ["Si", 0.3333, 0.0, 0.4464], ["Si", 0.1667, 0.1667, 0.4464], ["Si", 0.3333, 0.5, 0.4464], ["Si", 0.5, 0.8333, 0.4464], ["Si", 0.5, 0.3333, 0.4464], ["Si", 0.6667, 0.6667, 0.4464], ["Si", 0.8333, 0.0, 0.4464], ["Si", 0.6667, 0.1667, 0.4464], ["Si", 0.8333, 0.5, 0.4464], ["Si", 0.0, 0.8333, 0.4464], ["Si", 0.0, 0.3333, 0.4464], ["C", 1.0, 0.5, 0.4324], ["C", 0.1667, 0.8333, 0.4324], ["C", 0.0, 0.0, 0.4324], ["C", 0.1667, 0.3333, 0.4324], ["C", 0.3333, 0.6667, 0.4324], ["C", 0.3333, 0.1667, 0.4324], ["C", 0.5, 0.5, 0.4324], ["C", 0.6667, 0.8333, 0.4324], ["C", 0.5, 1.0, 0.4324], ["C", 0.6667, 0.3333, 0.4324], ["C", 0.8333, 0.6667, 0.4324], ["C", 0.8333, 0.1667, 0.4324], ["Si", 1.0, 0.5, 0.3898], ["Si", 0.1667, 0.8333, 0.3898], ["Si", 0.0, 0.0, 0.3898], ["Si", 0.1667, 0.3333, 0.3898], ["Si", 0.3333, 0.6667, 0.3898], ["Si", 0.3333, 0.1667, 0.3898], ["Si", 0.5, 0.5, 0.3898], ["Si", 0.6667, 0.8333, 0.3898], ["Si", 0.5, 1.0, 0.3898], ["Si", 0.6667, 0.3333, 0.3898], ["Si", 0.8333, 0.6667, 0.3898], ["Si", 0.8333, 0.1667, 0.3898], ["C", 0.1667, 0.6667, 0.3756], ["C", 0.3333, 0.0, 0.3756], ["C", 0.1667, 0.1667, 0.3756], ["C", 0.3333, 0.5, 0.3756], ["C", 0.5, 0.8333, 0.3756], ["C", 0.5, 0.3333, 0.3756], ["C", 0.6667, 0.6667, 0.3756], ["C", 0.8333, 0.0, 0.3756], ["C", 0.6667, 0.1667, 0.3756], ["C", 0.8333, 0.5, 0.3756], ["C", 0.0, 0.8333, 0.3756], ["C", 0.0, 0.3333, 0.3756], ["H", 0.1667, 0.6667, 0.3515], ["H", 0.3333, 0.0, 0.3515], ["H", 0.1667, 0.1667, 0.3515], ["H", 0.3333, 0.5, 0.3515], ["H", 0.5, 0.8333, 0.3515], ["H", 0.5, 0.3333, 0.3515], ["H", 0.6667, 0.6667, 0.3515], ["H", 0.8333, 0.0, 0.3515], ["H", 0.6667, 0.1667, 0.3515], ["H", 0.8333, 0.5, 0.3515], ["H", 0.0, 0.8333, 0.3515], ["H", 0.0, 0.3333, 0.3515], ["Si", 0.0013, 0.5015, 0.9984], ["Si", 0.1654, 0.8387, 0.9984], ["Si", 0.9936, 0.9969, 0.9997], ["Si", 0.1688, 0.3286, 0.9974], ["Si", 0.3305, 0.6637, 0.0009], ["Si", 0.3396, 0.1682, 0.9996], ["Si", 0.5044, 0.5002, 0.0015], ["Si", 0.6702, 0.8357, 0.0021], ["Si", 0.5008, 0.0013, 0.9995], ["Si", 0.6703, 0.3366, 0.0002], ["Si", 0.8369, 0.6688, 0.0005], ["Si", 0.835, 0.1683, 0.0007], ["C", 0.166, 0.6685, 0.0128], ["C", 0.3355, 0.0008, 0.0138], ["C", 0.1687, 0.1641, 0.0129], ["C", 0.3338, 0.4982, 0.0137], ["C", 0.4992, 0.833, 0.0136], ["C", 0.5037, 0.334, 0.0143], ["C", 0.6698, 0.6685, 0.0148], ["C", 0.8322, 0.0022, 0.0155], ["C", 0.6668, 0.1684, 0.0137], ["C", 0.8358, 0.5003, 0.0139], ["C", 0.9999, 0.8341, 0.0145], ["C", 0.0039, 0.3357, 0.0127], ["Si", 0.1661, 0.6669, 0.0561], ["Si", 0.3333, 0.0, 0.0563], ["Si", 0.1671, 0.1662, 0.0558], ["Si", 0.3328, 0.4992, 0.0564], ["Si", 0.4995, 0.8335, 0.0566], ["Si", 0.5006, 0.3331, 0.0569], ["Si", 0.6676, 0.6673, 0.057], ["Si", 0.8334, 0.0005, 0.0572], ["Si", 0.6664, 0.1671, 0.0565], ["Si", 0.834, 0.4998, 0.0566], ["Si", 0.0003, 0.8337, 0.0565], ["Si", 0.0012, 0.3341, 0.0559], ["C", 0.1667, 0.5, 0.0707], ["C", 0.3333, 0.8333, 0.0707], ["C", 0.1667, 1.0, 0.0707], ["C", 0.3333, 0.3333, 0.0707], ["C", 0.5, 0.6667, 0.0707], ["C", 0.5, 0.1667, 0.0707], ["C", 0.6667, 0.5, 0.0707], ["C", 0.8333, 0.8333, 0.0707], ["C", 0.6667, 1.0, 0.0707], ["C", 0.8333, 0.3333, 0.0707], ["C", 0.0, 0.6667, 0.0707], ["C", 0.0, 0.1667, 0.0707], ["Si", 0.1667, 0.5, 0.1132], ["Si", 0.3333, 0.8333, 0.1132], ["Si", 0.1667, 1.0, 0.1132], ["Si", 0.3333, 0.3333, 0.1132], ["Si", 0.5, 0.6667, 0.1132], ["Si", 0.5, 0.1667, 0.1132], ["Si", 0.6667, 0.5, 0.1132], ["Si", 0.8333, 0.8333, 0.1132], ["Si", 0.6667, 1.0, 0.1132], ["Si", 0.8333, 0.3333, 0.1132], ["Si", 0.0, 0.6667, 0.1132], ["Si", 0.0, 0.1667, 0.1132], ["C", 0.1667, 0.6667, 0.1274], ["C", 0.3333, 0.0, 0.1274], ["C", 0.1667, 0.1667, 0.1274], ["C", 0.3333, 0.5, 0.1274], ["C", 0.5, 0.8333, 0.1274], ["C", 0.5, 0.3333, 0.1274], ["C", 0.6667, 0.6667, 0.1274], ["C", 0.8333, 0.0, 0.1274], ["C", 0.6667, 0.1667, 0.1274], ["C", 0.8333, 0.5, 0.1274], ["C", 0.0, 0.8333, 0.1274], ["C", 0.0, 0.3333, 0.1274], ["Si", 0.1667, 0.6667, 0.1699], ["Si", 0.3333, 0.0, 0.1699], ["Si", 0.1667, 0.1667, 0.1699], ["Si", 0.3333, 0.5, 0.1699], ["Si", 0.5, 0.8333, 0.1699], ["Si", 0.5, 0.3333, 0.1699], ["Si", 0.6667, 0.6667, 0.1699], ["Si", 0.8333, 0.0, 0.1699], ["Si", 0.6667, 0.1667, 0.1699], ["Si", 0.8333, 0.5, 0.1699], ["Si", 0.0, 0.8333, 0.1699], ["Si", 0.0, 0.3333, 0.1699], ["C", 1.0, 0.5, 0.1839], ["C", 0.1667, 0.8333, 0.1839], ["C", 0.0, 0.0, 0.1839], ["C", 0.1667, 0.3333, 0.1839], ["C", 0.3333, 0.6667, 0.1839], ["C", 0.3333, 0.1667, 0.1839], ["C", 0.5, 0.5, 0.1839], ["C", 0.6667, 0.8333, 0.1839], ["C", 0.5, 1.0, 0.1839], ["C", 0.6667, 0.3333, 0.1839], ["C", 0.8333, 0.6667, 0.1839], ["C", 0.8333, 0.1667, 0.1839], ["Si", 1.0, 0.5, 0.2265], ["Si", 0.1667, 0.8333, 0.2265], ["Si", 0.0, 0.0, 0.2265], ["Si", 0.1667, 0.3333, 0.2265], ["Si", 0.3333, 0.6667, 0.2265], ["Si", 0.3333, 0.1667, 0.2265], ["Si", 0.5, 0.5, 0.2265], ["Si", 0.6667, 0.8333, 0.2265], ["Si", 0.5, 1.0, 0.2265], ["Si", 0.6667, 0.3333, 0.2265], ["Si", 0.8333, 0.6667, 0.2265], ["Si", 0.8333, 0.1667, 0.2265], ["C", 0.1667, 0.6667, 0.2407], ["C", 0.3333, 0.0, 0.2407], ["C", 0.1667, 0.1667, 0.2407], ["C", 0.3333, 0.5, 0.2407], ["C", 0.5, 0.8333, 0.2407], ["C", 0.5, 0.3333, 0.2407], ["C", 0.6667, 0.6667, 0.2407], ["C", 0.8333, 0.0, 0.2407], ["C", 0.6667, 0.1667, 0.2407], ["C", 0.8333, 0.5, 0.2407], ["C", 0.0, 0.8333, 0.2407], ["C", 0.0, 0.3333, 0.2407], ["H", 0.1667, 0.6667, 0.2647], ["H", 0.3333, 0.0, 0.2647], ["H", 0.1667, 0.1667, 0.2647], ["H", 0.3333, 0.5, 0.2647], ["H", 0.5, 0.8333, 0.2647], ["H", 0.5, 0.3333, 0.2647], ["H", 0.6667, 0.6667, 0.2647], ["H", 0.8333, 0.0, 0.2647], ["H", 0.6667, 0.1667, 0.2647], ["H", 0.8333, 0.5, 0.2647], ["H", 0.0, 0.8333, 0.2647], ["H", 0.0, 0.3333, 0.2647], ["O", 0.6657, 0.7646, 0.8704], ["O", 0.9612, 0.9464, 0.8492], ["Hf", 0.6918, 0.2203, 0.6872], ["O", 0.4309, 0.8677, 0.853], ["Hf", 0.8951, 0.5968, 0.8095], ["O", 0.5521, 0.1585, 0.8432], ["O", 0.6755, 0.3442, 0.9609], ["O", 0.2845, 0.2045, 0.7133], ["O", 0.4907, 0.0988, 0.7785], ["O", 0.2255, 0.6496, 0.8926], ["O", 0.3483, 0.0332, 0.9072], ["Hf", 0.6352, 0.5087, 0.7433], ["O", 0.8594, 0.2646, 0.7744], ["O", 0.2782, 0.4371, 0.7883], ["Hf", 0.8505, 0.1287, 0.804], ["Hf", 0.0057, 0.1382, 0.8698], ["O", 0.1664, 0.8361, 0.6545], ["Hf", 0.3561, 0.1333, 0.8665], ["O", 0.5082, 0.5329, 0.6515], ["Hf", 0.088, 0.0025, 0.8066], ["O", 0.8164, 0.1639, 0.6543], ["O", 0.8262, 0.149, 0.8516], ["Ca", 0.5591, 0.3152, 0.8061], ["O", 0.7566, 0.459, 0.7775], ["O", 0.4305, 0.5887, 0.8425], ["O", 0.8791, 0.3583, 0.7053], ["Hf", 0.8201, 0.0049, 0.6834], ["O", 0.9269, 0.0246, 0.7806], ["O", 0.837, 0.6723, 0.6534], ["Ca", 0.1514, 0.083, 0.9361], ["O", 0.1469, 0.6729, 0.7024], ["Ca", 0.1286, 0.4357, 0.9262], ["Hf", 0.8426, 0.7453, 0.8661], ["Ca", 0.1499, 0.2517, 0.7497], ["O", 0.1133, 0.364, 0.8715], ["O", 0.7879, 0.6178, 0.9027], ["O", 0.1668, 0.8537, 0.9624], ["Hf", 0.9082, 0.4358, 0.7474], ["O", 0.9064, 0.0593, 0.9084], ["Hf", 0.0569, 0.5391, 0.8642], ["O", 0.5866, 0.2825, 0.7168], ["Hf", 0.7305, 0.2554, 0.8703], ["O", 0.6734, 0.6801, 0.7658], ["O", 0.9065, 0.4292, 0.8992], ["Hf", 0.2544, 0.4011, 0.8321], ["O", 0.5077, 0.0092, 0.9618], ["O", 0.5642, 0.2975, 0.8939], ["O", 0.8252, 0.1634, 0.9642], ["Ca", 0.6201, 0.7317, 0.8098], ["O", 0.995, 0.5059, 0.9605], ["O", 0.3672, 0.1768, 0.9625], ["O", 0.4132, 0.5465, 0.9056], ["Hf", 0.4472, 0.9614, 0.8138], ["Hf", 0.4535, 0.7273, 0.8762], ["Ca", 0.5432, 0.9311, 0.7457], ["O", 0.966, 0.9876, 0.9643], ["O", 0.0761, 0.1932, 0.823], ["Hf", 0.7375, 0.0113, 0.9337], ["O", 0.8461, 0.4149, 0.8396], ["O", 0.4397, 0.7595, 0.7094], ["O", 0.5152, 0.5239, 0.7108], ["Hf", 0.4959, 0.6533, 0.9427], ["O", 0.0472, 0.8712, 0.7041], ["O", 0.6447, 0.9694, 0.8027], ["Hf", 0.33, 0.8355, 0.6851], ["O", 0.6958, 0.0573, 0.7082], ["Hf", 0.5156, 0.1697, 0.9332], ["O", 0.4668, 0.3454, 0.7643], ["Hf", 0.3932, 0.1469, 0.7439], ["O", 0.9936, 0.522, 0.654], ["O", 0.1138, 0.454, 0.7433], ["O", 0.0003, 0.105, 0.7085], ["Hf", 0.2146, 0.5826, 0.7801], ["Ca", 0.8968, 0.8478, 0.7444], ["O", 0.5356, 0.8354, 0.9164], ["O", 0.3823, 0.9827, 0.718], ["O", 0.0027, 0.6902, 0.8522], ["Ca", 0.3006, 0.8227, 0.9304], ["O", 0.6657, 0.8338, 0.9644], ["Ca", 0.4663, 0.3428, 0.6786], ["O", 0.4931, 0.0024, 0.6557], ["O", 0.3909, 0.3152, 0.8425], ["O", 0.3726, 0.7864, 0.7848], ["O", 0.7345, 0.8175, 0.7058], ["O", 0.6548, 0.3281, 0.6534], ["Hf", 0.5442, 0.6865, 0.6843], ["O", 0.3468, 0.6783, 0.655], ["O", 0.67, 0.8468, 0.652], ["O", 0.1533, 0.5339, 0.8248], ["Hf", 0.9722, 0.6714, 0.6851], ["O", 0.6731, 0.1368, 0.9107], ["O", 0.963, 0.7988, 0.7957], ["Hf", 0.14, 0.0613, 0.6844], ["O", 0.3297, 0.6556, 0.9626], ["O", 0.036, 0.5995, 0.7778], ["Ca", 0.1158, 0.4536, 0.6864], ["O", 0.7257, 0.6006, 0.8336], ["O", 0.837, 0.6555, 0.9639], ["Ca", 0.5484, 0.49, 0.8756], ["O", 0.3056, 0.1459, 0.6528], ["O", 0.9808, 0.006, 0.6522], ["O", 0.2682, 0.0059, 0.8296], ["O", 0.1914, 0.1493, 0.885], ["O", 0.2046, 0.077, 0.7695], ["O", 0.1735, 0.3271, 0.6549], ["Hf", 0.8327, 0.5133, 0.9356], ["O", 0.1738, 0.3212, 0.961], ["O", 0.8456, 0.5848, 0.7237], ["O", 0.5178, 0.5071, 0.9649]]}, "structure_after_r2scan": {"lattice_angstrom": [[9.228, 5.328, 0.0], [-9.228, 5.328, 0.0], [0.0, 0.0, 44.469]], "sites_fractional": [["Si", 0.9969, 0.5032, 0.6172], ["Si", 0.1657, 0.8338, 0.6167], ["Si", 0.9954, 0.0004, 0.6148], ["Si", 0.1669, 0.3318, 0.6182], ["Si", 0.3332, 0.6669, 0.6169], ["Si", 0.3254, 0.1614, 0.6157], ["Si", 0.4991, 0.5061, 0.6152], ["Si", 0.6654, 0.8355, 0.6149], ["Si", 0.498, 0.0008, 0.6179], ["Si", 0.6637, 0.3334, 0.6162], ["Si", 0.8313, 0.6672, 0.6167], ["Si", 0.8304, 0.1683, 0.6165], ["C", 0.1661, 0.6675, 0.6029], ["C", 0.3323, 0.999, 0.6024], ["C", 0.1629, 0.1657, 0.6017], ["C", 0.3304, 0.5003, 0.6022], ["C", 0.4981, 0.8347, 0.6025], ["C", 0.4956, 0.3334, 0.6033], ["C", 0.6674, 0.6697, 0.6016], ["C", 0.8308, 0.0024, 0.6016], ["C", 0.6637, 0.1666, 0.6026], ["C", 0.8299, 0.5, 0.6023], ["C", 0.999, 0.834, 0.6026], ["C", 0.9992, 0.3351, 0.6039], ["Si", 0.1668, 0.6667, 0.5601], ["Si", 0.3332, 0.9994, 0.5599], ["Si", 0.166, 0.1667, 0.5596], ["Si", 0.3322, 0.4999, 0.5599], ["Si", 0.4993, 0.8336, 0.5599], ["Si", 0.499, 0.3332, 0.5601], ["Si", 0.6671, 0.6672, 0.5595], ["Si", 0.8329, 0.0007, 0.5593], ["Si", 0.666, 0.1663, 0.56], ["Si", 0.8327, 0.4998, 0.5599], ["Si", 0.0001, 0.8333, 0.5598], ["Si", 0.0, 0.3338, 0.5605], ["C", 0.1667, 0.5, 0.5456], ["C", 0.3333, 0.8333, 0.5456], ["C", 0.1667, 1.0, 0.5456], ["C", 0.3333, 0.3333, 0.5456], ["C", 0.5, 0.6667, 0.5456], ["C", 0.5, 0.1667, 0.5456], ["C", 0.6667, 0.5, 0.5456], ["C", 0.8333, 0.8333, 0.5456], ["C", 0.6667, 1.0, 0.5456], ["C", 0.8333, 0.3333, 0.5456], ["C", 0.0, 0.6667, 0.5456], ["C", 0.0, 0.1667, 0.5456], ["Si", 0.1667, 0.5, 0.503], ["Si", 0.3333, 0.8333, 0.503], ["Si", 0.1667, 1.0, 0.503], ["Si", 0.3333, 0.3333, 0.503], ["Si", 0.5, 0.6667, 0.503], ["Si", 0.5, 0.1667, 0.503], ["Si", 0.6667, 0.5, 0.503], ["Si", 0.8333, 0.8333, 0.503], ["Si", 0.6667, 1.0, 0.503], ["Si", 0.8333, 0.3333, 0.503], ["Si", 0.0, 0.6667, 0.503], ["Si", 0.0, 0.1667, 0.503], ["C", 0.1667, 0.6667, 0.4888], ["C", 0.3333, 0.0, 0.4888], ["C", 0.1667, 0.1667, 0.4888], ["C", 0.3333, 0.5, 0.4888], ["C", 0.5, 0.8333, 0.4888], ["C", 0.5, 0.3333, 0.4888], ["C", 0.6667, 0.6667, 0.4888], ["C", 0.8333, 0.0, 0.4888], ["C", 0.6667, 0.1667, 0.4888], ["C", 0.8333, 0.5, 0.4888], ["C", 0.0, 0.8333, 0.4888], ["C", 0.0, 0.3333, 0.4888], ["Si", 0.1667, 0.6667, 0.4464], ["Si", 0.3333, 0.0, 0.4464], ["Si", 0.1667, 0.1667, 0.4464], ["Si", 0.3333, 0.5, 0.4464], ["Si", 0.5, 0.8333, 0.4464], ["Si", 0.5, 0.3333, 0.4464], ["Si", 0.6667, 0.6667, 0.4464], ["Si", 0.8333, 0.0, 0.4464], ["Si", 0.6667, 0.1667, 0.4464], ["Si", 0.8333, 0.5, 0.4464], ["Si", 0.0, 0.8333, 0.4464], ["Si", 0.0, 0.3333, 0.4464], ["C", 1.0, 0.5, 0.4324], ["C", 0.1667, 0.8333, 0.4324], ["C", 0.0, 0.0, 0.4324], ["C", 0.1667, 0.3333, 0.4324], ["C", 0.3333, 0.6667, 0.4324], ["C", 0.3333, 0.1667, 0.4324], ["C", 0.5, 0.5, 0.4324], ["C", 0.6667, 0.8333, 0.4324], ["C", 0.5, 1.0, 0.4324], ["C", 0.6667, 0.3333, 0.4324], ["C", 0.8333, 0.6667, 0.4324], ["C", 0.8333, 0.1667, 0.4324], ["Si", 1.0, 0.5, 0.3898], ["Si", 0.1667, 0.8333, 0.3898], ["Si", 0.0, 0.0, 0.3898], ["Si", 0.1667, 0.3333, 0.3898], ["Si", 0.3333, 0.6667, 0.3898], ["Si", 0.3333, 0.1667, 0.3898], ["Si", 0.5, 0.5, 0.3898], ["Si", 0.6667, 0.8333, 0.3898], ["Si", 0.5, 1.0, 0.3898], ["Si", 0.6667, 0.3333, 0.3898], ["Si", 0.8333, 0.6667, 0.3898], ["Si", 0.8333, 0.1667, 0.3898], ["C", 0.1667, 0.6667, 0.3756], ["C", 0.3333, 0.0, 0.3756], ["C", 0.1667, 0.1667, 0.3756], ["C", 0.3333, 0.5, 0.3756], ["C", 0.5, 0.8333, 0.3756], ["C", 0.5, 0.3333, 0.3756], ["C", 0.6667, 0.6667, 0.3756], ["C", 0.8333, 0.0, 0.3756], ["C", 0.6667, 0.1667, 0.3756], ["C", 0.8333, 0.5, 0.3756], ["C", 0.0, 0.8333, 0.3756], ["C", 0.0, 0.3333, 0.3756], ["H", 0.1667, 0.6667, 0.3515], ["H", 0.3333, 0.0, 0.3515], ["H", 0.1667, 0.1667, 0.3515], ["H", 0.3333, 0.5, 0.3515], ["H", 0.5, 0.8333, 0.3515], ["H", 0.5, 0.3333, 0.3515], ["H", 0.6667, 0.6667, 0.3515], ["H", 0.8333, 0.0, 0.3515], ["H", 0.6667, 0.1667, 0.3515], ["H", 0.8333, 0.5, 0.3515], ["H", 0.0, 0.8333, 0.3515], ["H", 0.0, 0.3333, 0.3515], ["Si", 0.0023, 0.4997, 0.9985], ["Si", 0.1659, 0.8367, 0.9981], ["Si", 0.9943, 0.9963, 0.9994], ["Si", 0.17, 0.3282, 0.9978], ["Si", 0.3319, 0.6621, 0.001], ["Si", 0.3399, 0.1663, 0.9992], ["Si", 0.5045, 0.498, 0.0017], ["Si", 0.6706, 0.8331, 0.0023], ["Si", 0.5013, 0.9985, 0.9996], ["Si", 0.6698, 0.3339, 0.0001], ["Si", 0.8369, 0.6665, 0.0001], ["Si", 0.8355, 0.1667, 0.0005], ["C", 0.167, 0.6674, 0.0126], ["C", 0.3356, 0.9988, 0.0136], ["C", 0.1692, 0.1628, 0.0128], ["C", 0.3348, 0.4972, 0.014], ["C", 0.5, 0.8313, 0.0138], ["C", 0.5035, 0.3319, 0.0143], ["C", 0.6705, 0.6664, 0.0148], ["C", 0.8328, 0.0008, 0.0154], ["C", 0.6673, 0.1665, 0.0136], ["C", 0.8359, 0.4984, 0.0137], ["C", 0.0003, 0.8327, 0.014], ["C", 0.004, 0.3339, 0.0128], ["Si", 0.1662, 0.6667, 0.056], ["Si", 0.3333, 0.9996, 0.0562], ["Si", 0.1672, 0.1657, 0.0558], ["Si", 0.333, 0.499, 0.0565], ["Si", 0.4996, 0.8331, 0.0567], ["Si", 0.5004, 0.3326, 0.0568], ["Si", 0.6678, 0.6669, 0.057], ["Si", 0.8334, 0.0002, 0.0571], ["Si", 0.6664, 0.1667, 0.0565], ["Si", 0.8338, 0.4994, 0.0565], ["Si", 0.0002, 0.8333, 0.0563], ["Si", 0.001, 0.3337, 0.0559], ["C", 0.1667, 0.5, 0.0707], ["C", 0.3333, 0.8333, 0.0707], ["C", 0.1667, 1.0, 0.0707], ["C", 0.3333, 0.3333, 0.0707], ["C", 0.5, 0.6667, 0.0707], ["C", 0.5, 0.1667, 0.0707], ["C", 0.6667, 0.5, 0.0707], ["C", 0.8333, 0.8333, 0.0707], ["C", 0.6667, 1.0, 0.0707], ["C", 0.8333, 0.3333, 0.0707], ["C", 0.0, 0.6667, 0.0707], ["C", 0.0, 0.1667, 0.0707], ["Si", 0.1667, 0.5, 0.1132], ["Si", 0.3333, 0.8333, 0.1132], ["Si", 0.1667, 1.0, 0.1132], ["Si", 0.3333, 0.3333, 0.1132], ["Si", 0.5, 0.6667, 0.1132], ["Si", 0.5, 0.1667, 0.1132], ["Si", 0.6667, 0.5, 0.1132], ["Si", 0.8333, 0.8333, 0.1132], ["Si", 0.6667, 1.0, 0.1132], ["Si", 0.8333, 0.3333, 0.1132], ["Si", 0.0, 0.6667, 0.1132], ["Si", 0.0, 0.1667, 0.1132], ["C", 0.1667, 0.6667, 0.1274], ["C", 0.3333, 0.0, 0.1274], ["C", 0.1667, 0.1667, 0.1274], ["C", 0.3333, 0.5, 0.1274], ["C", 0.5, 0.8333, 0.1274], ["C", 0.5, 0.3333, 0.1274], ["C", 0.6667, 0.6667, 0.1274], ["C", 0.8333, 0.0, 0.1274], ["C", 0.6667, 0.1667, 0.1274], ["C", 0.8333, 0.5, 0.1274], ["C", 0.0, 0.8333, 0.1274], ["C", 0.0, 0.3333, 0.1274], ["Si", 0.1667, 0.6667, 0.1699], ["Si", 0.3333, 0.0, 0.1699], ["Si", 0.1667, 0.1667, 0.1699], ["Si", 0.3333, 0.5, 0.1699], ["Si", 0.5, 0.8333, 0.1699], ["Si", 0.5, 0.3333, 0.1699], ["Si", 0.6667, 0.6667, 0.1699], ["Si", 0.8333, 0.0, 0.1699], ["Si", 0.6667, 0.1667, 0.1699], ["Si", 0.8333, 0.5, 0.1699], ["Si", 0.0, 0.8333, 0.1699], ["Si", 0.0, 0.3333, 0.1699], ["C", 1.0, 0.5, 0.1839], ["C", 0.1667, 0.8333, 0.1839], ["C", 0.0, 0.0, 0.1839], ["C", 0.1667, 0.3333, 0.1839], ["C", 0.3333, 0.6667, 0.1839], ["C", 0.3333, 0.1667, 0.1839], ["C", 0.5, 0.5, 0.1839], ["C", 0.6667, 0.8333, 0.1839], ["C", 0.5, 1.0, 0.1839], ["C", 0.6667, 0.3333, 0.1839], ["C", 0.8333, 0.6667, 0.1839], ["C", 0.8333, 0.1667, 0.1839], ["Si", 1.0, 0.5, 0.2265], ["Si", 0.1667, 0.8333, 0.2265], ["Si", 0.0, 0.0, 0.2265], ["Si", 0.1667, 0.3333, 0.2265], ["Si", 0.3333, 0.6667, 0.2265], ["Si", 0.3333, 0.1667, 0.2265], ["Si", 0.5, 0.5, 0.2265], ["Si", 0.6667, 0.8333, 0.2265], ["Si", 0.5, 1.0, 0.2265], ["Si", 0.6667, 0.3333, 0.2265], ["Si", 0.8333, 0.6667, 0.2265], ["Si", 0.8333, 0.1667, 0.2265], ["C", 0.1667, 0.6667, 0.2407], ["C", 0.3333, 0.0, 0.2407], ["C", 0.1667, 0.1667, 0.2407], ["C", 0.3333, 0.5, 0.2407], ["C", 0.5, 0.8333, 0.2407], ["C", 0.5, 0.3333, 0.2407], ["C", 0.6667, 0.6667, 0.2407], ["C", 0.8333, 0.0, 0.2407], ["C", 0.6667, 0.1667, 0.2407], ["C", 0.8333, 0.5, 0.2407], ["C", 0.0, 0.8333, 0.2407], ["C", 0.0, 0.3333, 0.2407], ["H", 0.1667, 0.6667, 0.2647], ["H", 0.3333, 0.0, 0.2647], ["H", 0.1667, 0.1667, 0.2647], ["H", 0.3333, 0.5, 0.2647], ["H", 0.5, 0.8333, 0.2647], ["H", 0.5, 0.3333, 0.2647], ["H", 0.6667, 0.6667, 0.2647], ["H", 0.8333, 0.0, 0.2647], ["H", 0.6667, 0.1667, 0.2647], ["H", 0.8333, 0.5, 0.2647], ["H", 0.0, 0.8333, 0.2647], ["H", 0.0, 0.3333, 0.2647], ["O", 0.6693, 0.7535, 0.8688], ["O", 0.9641, 0.9322, 0.8489], ["Hf", 0.6926, 0.2132, 0.6863], ["O", 0.4303, 0.8515, 0.852], ["Hf", 0.8987, 0.5821, 0.8091], ["O", 0.5564, 0.1447, 0.843], ["O", 0.6754, 0.3379, 0.9608], ["O", 0.2864, 0.1959, 0.7132], ["O", 0.4927, 0.0868, 0.778], ["O", 0.2281, 0.6385, 0.8926], ["O", 0.3503, 0.02, 0.9074], ["Hf", 0.6384, 0.497, 0.7431], ["O", 0.8709, 0.2544, 0.7739], ["O", 0.2786, 0.4219, 0.7881], ["Hf", 0.8555, 0.1171, 0.8039], ["Hf", 0.0084, 0.1235, 0.8698], ["O", 0.1677, 0.8339, 0.6544], ["Hf", 0.3599, 0.119, 0.8663], ["O", 0.5075, 0.5269, 0.6516], ["Hf", 0.0916, 0.9883, 0.8064], ["O", 0.817, 0.1585, 0.654], ["O", 0.8296, 0.1363, 0.8515], ["Ca", 0.5629, 0.3035, 0.8061], ["O", 0.7612, 0.444, 0.7771], ["O", 0.4318, 0.5744, 0.8426], ["O", 0.881, 0.3493, 0.7048], ["Hf", 0.822, 0.9998, 0.6831], ["O", 0.9284, 0.0098, 0.7807], ["O", 0.8372, 0.669, 0.6533], ["Ca", 0.1515, 0.0526, 0.9354], ["O", 0.1482, 0.6675, 0.7019], ["Ca", 0.1209, 0.4206, 0.9263], ["Hf", 0.8445, 0.7303, 0.865], ["Ca", 0.147, 0.2381, 0.7492], ["O", 0.1166, 0.3499, 0.8712], ["O", 0.7926, 0.6075, 0.902], ["O", 0.1665, 0.8501, 0.9617], ["Hf", 0.9136, 0.4254, 0.7469], ["O", 0.9076, 0.0477, 0.9081], ["Hf", 0.0613, 0.5269, 0.8641], ["O", 0.5878, 0.2748, 0.7164], ["Hf", 0.7343, 0.2424, 0.8705], ["O", 0.6777, 0.6676, 0.7661], ["O", 0.9098, 0.4183, 0.8993], ["Hf", 0.2558, 0.3871, 0.8318], ["O", 0.5081, 0.0018, 0.9618], ["O", 0.5645, 0.2844, 0.8936], ["O", 0.8277, 0.1613, 0.9639], ["Ca", 0.6208, 0.7203, 0.8096], ["O", 0.9972, 0.5029, 0.9605], ["O", 0.3671, 0.1703, 0.962], ["O", 0.4197, 0.5401, 0.9057], ["Hf", 0.4513, 0.9488, 0.8132], ["Hf", 0.459, 0.7169, 0.876], ["Ca", 0.5461, 0.9211, 0.745], ["O", 0.9679, 0.9882, 0.9639], ["O", 0.0793, 0.1784, 0.8229], ["Hf", 0.7437, 0.005, 0.9344], ["O", 0.8504, 0.4005, 0.8393], ["O", 0.4411, 0.7512, 0.7087], ["O", 0.5218, 0.5178, 0.7108], ["Hf", 0.4968, 0.6474, 0.9429], ["O", 0.047, 0.8634, 0.7037], ["O", 0.6491, 0.9604, 0.8024], ["Hf", 0.3314, 0.8281, 0.6843], ["O", 0.6951, 0.0499, 0.7075], ["Hf", 0.5168, 0.1608, 0.9333], ["O", 0.4719, 0.3345, 0.7645], ["Hf", 0.3951, 0.1374, 0.7436], ["O", 0.9944, 0.5181, 0.6537], ["O", 0.1203, 0.4468, 0.7422], ["O", 0.0028, 0.0988, 0.7081], ["Hf", 0.2189, 0.5701, 0.7797], ["Ca", 0.8986, 0.8357, 0.7443], ["O", 0.543, 0.8288, 0.9158], ["O", 0.3851, 0.9747, 0.7177], ["O", 0.006, 0.6765, 0.8515], ["Ca", 0.3027, 0.8122, 0.9307], ["O", 0.6665, 0.8283, 0.9647], ["Ca", 0.468, 0.3366, 0.6784], ["O", 0.4938, 0.9997, 0.6554], ["O", 0.3924, 0.3008, 0.8427], ["O", 0.379, 0.7729, 0.7844], ["O", 0.7377, 0.8129, 0.706], ["O", 0.6562, 0.3243, 0.6533], ["Hf", 0.549, 0.6805, 0.6844], ["O", 0.3448, 0.6741, 0.6544], ["O", 0.6701, 0.8422, 0.6521], ["O", 0.1565, 0.5208, 0.8245], ["Hf", 0.9726, 0.6645, 0.6845], ["O", 0.6765, 0.1277, 0.9111], ["O", 0.9683, 0.785, 0.7953], ["Hf", 0.1412, 0.0535, 0.6839], ["O", 0.3334, 0.654, 0.9628], ["O", 0.0411, 0.5874, 0.7777], ["Ca", 0.1193, 0.4499, 0.6858], ["O", 0.7269, 0.5857, 0.8327], ["O", 0.8364, 0.6502, 0.9634], ["Ca", 0.549, 0.4777, 0.8753], ["O", 0.3058, 0.1432, 0.6525], ["O", 0.9824, 0.0021, 0.652], ["O", 0.2715, 0.993, 0.8292], ["O", 0.1923, 0.1301, 0.8847], ["O", 0.2065, 0.066, 0.7692], ["O", 0.1739, 0.3243, 0.6544], ["Hf", 0.8346, 0.5063, 0.9361], ["O", 0.1776, 0.3242, 0.9617], ["O", 0.8481, 0.5754, 0.7235], ["O", 0.5186, 0.5029, 0.9651]]}, "definitions": "The barrier for holes is the channel's valence edge less the insulator's, and that for electrons is the insulator's conduction edge less the channel's. By our own rule, the glass's valence edge passes over one filled level for every 20 anions, which in oxides usually puts it 0.2 to 0.7 eV under the highest, and with nitrogen can put it further. Its conduction edge passes over up to as many empty levels that are spread over fewer than ten atoms.", "run_times": ["r²SCAN and HSE06 on the channel's crystal (8 atoms): 8 s on 16 vCPUs (Intel Xeon).", "melt, quench and vibrations of the glass with PET-MAD, 6 runs (100 atoms): 1,491 to 6,026 s each on 4 vCPUs (AMD EPYC).", "r²SCAN relaxation of the glass in the DFT code, 6 runs (100 atoms): 121 to 696 s each on 16 vCPUs (AMD EPYC).", "levels of the glass in the DFT code, once with HSE06 and twice with dielectric-dependent PBE0, 6 runs (100 atoms): 595 to 1,280 s each on 16 vCPUs (AMD EPYC, Intel Xeon).", "melt and quench of the insulator on the channel with PET-MAD, 10 runs (277 atoms): 657 to 1,411 s each on 16 vCPUs (AMD EPYC, Intel Xeon).", "r²SCAN relaxation of the stack in the DFT code, 10 runs (373 atoms): 231 to 548 s each on 16 vCPUs (AMD EPYC, Intel Xeon)."]}